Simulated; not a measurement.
{"formula": "C12H8AgN2O4", "space_group": "P2_1/c", "property": "orbital make-up of the electronic states", "method": {"name": "r²SCAN+rVV10, with Löwdin's projections of the states", "program": "our DFT code", "known_error": "In our tests on 61 crystals, our DFT code and VASP agreed within 0.05 eV on a centre and 1 point on a share nine times in ten, but another choice of orbitals often changes a share by 10 to 60% of itself, and typically moves a centre by 0.1 eV, or by 0.3 for an early metal's d and 0.7 for a metal's p."}, "notes": ["Our DFT code projects the states on free atoms' orbitals, made orthogonal by Löwdin's method, and our own script averages over energy, so counts and shares are approximate.", "A shell's centre is the mean energy of the middle 80% of its filled states, over all its element's atoms, and its marks are the means around their 10% and 90% points. Its count includes its share of the bonds, so a formally empty shell has one too.", "Energies are from the valence-band top, and states are counted down to −12 eV. A shell may have gaps between its marks, so its centre is a mean and needn't be a level. Weight in a distant band can pull a mark far out, and the centre too.", "The shares of the highest filled and the lowest empty state are means over any states that are degenerate with them. Those within 0.3 eV can differ, since a flatter band nearby can outweigh that state.", "The rest of the states lies in shells that aren't named, such as most elements' outer s, or in no orbital, as between the atoms. Most metals' empty p shells aren't projected on, so their neighbours' counts and shares take in part of that weight.", "The remaining notes are on the crystal's structure and ground state.", "Without a U, the gap in r²SCAN+rVV10 of a compound with moments on an open d shell can be several times too narrow.", "r²SCAN+rVV10 can choose the wrong magnetic order, or give one to a crystal that really has none."], "caution": "Some of these results are doubtful; see the notes after them.", "structure": {"cell": {"a": 4.938, "b": 7.664, "c": 14.468, "beta": 102.93}, "sites": [["Ag", "2a", 0, 0, 0], ["C", "4e", 0.1532, 0.1863, 0.8294], ["C", "4e", 0.1776, 0.1906, 0.1731], ["C", "4e", 0.2949, 0.2092, 0.2777], ["C", "4e", 0.3806, 0.6447, 0.0772], ["C", "4e", 0.4672, 0.2481, 0.9695], ["C", "4e", 0.4678, 0.6221, 0.1743], ["O", "4e", 0.0077, 0.7094, 0.8676], ["O", "4e", 0.2792, 0.0632, 0.134], ["N", "4e", 0.2372, 0.1657, 0.9231], ["H", "4e", 0.0356, 0.6205, 0.7057], ["H", "4e", 0.1965, 0.5811, 0.0366], ["H", "4e", 0.3539, 0.5389, 0.2127], ["H", "4e", 0.4707, 0.7274, 0.4547]], "relaxed_in": "r²SCAN+rVV10", "starting_structure": "a measured one from the Crystallography Open Database"}, "values": {"filled_shells": {"Ag 4d": {"electrons_per_atom": 9.5, "centre_eV": -3.45, "lower_mark_eV": -5.5, "upper_mark_eV": -1.9}, "C 2p": {"electrons_per_atom": 2.6, "centre_eV": -5.56, "lower_mark_eV": -9.9, "upper_mark_eV": -2.0}, "O 2p": {"electrons_per_atom": 4.7, "centre_eV": -3.5, "lower_mark_eV": -7.2, "upper_mark_eV": -1.0}, "N 2p": {"electrons_per_atom": 3.3, "centre_eV": -4.98, "lower_mark_eV": -8.9, "upper_mark_eV": -2.1}, "H 1s": {"electrons_per_atom": 0.7, "centre_eV": -6.41, "lower_mark_eV": -10.3, "upper_mark_eV": -3.7}}, "shares_within_0.3_eV_of_the_valence_band_top_percent": {"Ag 4d": 33, "O 2p": 31, "N 2p": 19, "C 2p": 7, "H 1s": 2, "the rest": 9}, "shares_within_0.3_eV_of_the_conduction_band_bottom_percent": {"Ag 4d": 41, "O 2p": 27, "N 2p": 17, "C 2p": 5, "H 1s": 2, "the rest": 9}, "shares_of_the_highest_filled_state_percent": {"Ag 4d": 32, "O 2p": 31, "N 2p": 20, "C 2p": 7, "H 1s": 2, "the rest": 8}, "shares_of_the_lowest_empty_state_percent": {"Ag 4d": 41, "O 2p": 27, "N 2p": 16, "C 2p": 5, "H 1s": 2, "the rest": 9}}, "ground_state": {"method": "r²SCAN+rVV10", "program": "our DFT code", "energy_above_hull_meV_per_atom": 279, "magnetic_order": "antiferromagnetic"}, "notes_on_the_results": {"notes": ["What a shell has below the lowest energy that is counted, as in the 2s bands of N, O and F, is left out, so its count can be short. That limit may run through a band here, so the marks and centres of H 1s may depend on it.", "The remaining notes are on the crystal's structure and ground state.", "Its volume ends 5% smaller than in the measured structure from which it began. The calculation leaves out thermal and zero-point expansion."]}, "run_times": {"this_property": ["Our DFT code, r²SCAN+rVV10 single point with density of states (54 atoms, 72 k-points, 384-point k-mesh for the density of states, spin-polarised): 9.5 min on 16 vCPUs (AMD EPYC)."]}}